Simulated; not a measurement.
{"formula": "Rb2ZnSeS", "space_group": "P2_1/m", "property": "refractive index and optical absorption", "method": {"name": "r²SCAN+rVV10 by independent particles, moved to HSE06's gap, without excitons, local fields, phonons or spin–orbit coupling", "program": "dft", "known_error": "In our tests on 54 crystals with direct gaps over 1.2 eV, it missed the refractive index measured below the gap by 3% on average, while Abbe numbers were about a quarter too high, and absorption near the edge was often only half the measured."}, "notes": ["The onsets share the error of HSE06's gap. In our tests on 150 semiconductors to which it gave 1 to 4 eV, HSE06 missed the measured gap by 0.3 eV on average, and was up to about 1 eV too narrow in ionic ones.", "The remaining notes are on the crystal's structure and ground state.", "The gap in r²SCAN+rVV10 is typically 20 to 30% too narrow, by our tests."], "structure": {"cell": {"a": 7.759, "b": 4.127, "c": 10.572, "beta": 107.4}, "sites": [["Rb", "2e", 0.1736, 0.25, 0.3989], ["Rb", "2e", 0.2154, 0.25, 0.9477], ["Zn", "2e", 0.4955, 0.25, 0.7347], ["Se", "2e", 0.6855, 0.25, 0.3114], ["S", "2e", 0.7876, 0.25, 0.8209]], "relaxed_in": "r²SCAN+rVV10", "starting_structure": "a calculated one from the Alexandria database"}, "values": {"refractive_index_at_long_wavelengths": 1.97, "electronic_permittivity": 3.9, "refractive_index_at_589_nm": 2.09, "refractive_index_at_589_nm_by_polarisation": {"at 4° from c": 1.9, "nearly perpendicular to the bc plane": 2.12, "along b": 2.25}, "birefringence_at_long_wavelengths": 0.225, "birefringence_at_589_nm": 0.352, "abbe_number": null, "onset_of_direct_absorption_at_1_per_μm_eV": 2.32, "onset_above_band_gap_eV": 0.07, "onset_of_direct_absorption_at_10_per_μm_eV": 4.1, "direct_absorption_at_589_nm_per_μm": 0, "efficiency_of_an_ideal_solar_cell_0.5_μm_thick_by_direct_absorption_percent": 14.2}, "ground_state": {"method": "r²SCAN+rVV10", "program": "dft", "energy_above_hull_meV_per_atom": 109, "magnetic_order": "none"}, "notes_on_the_results": {"notes": ["Every transition is moved up by 0.63 eV, which makes the least direct gap 2.25 eV, as in HSE06. That is also its band gap.", "The transition across r²SCAN+rVV10's least direct gap, at Γ, is allowed: its Kane energy 2|p|²/m is 1.15 eV, as a mean over polarisations.", "Some polarisation reaches 1 per μm at 2.26 eV, and at 3.46 eV all of them do, a spread of 1.20 eV. The first polarisation lies along b and the last at 7° from c, 90° apart.", "Up to 9 eV, the mean ε₂, smoothed by 0.1 eV, has peaks of 5.1 at 4.8 eV, 4.8 at 6.2 eV and 4.4 at 8.1 eV.", "The mean index rises by 0.0864 from 656 to 486 nm, for an Abbe number of 12.7, which doesn't count, since the crystal absorbs at or near those wavelengths.", "Sunlight (AM1.5G) offers 9.8 mA/cm² above the band gap of 2.25 eV, of which a film 500 nm thick on a mirror, with no reflection at its front, absorbs 7.9. With only the radiative loss of a perfect absorber with that gap, a film's efficiency would be 14.2%."]}, "run_times": {"this_property": ["HSE06 single point with band energies (10 atoms, 30 k-points, bands at 3 k-points): 23 s on 16 vCPUs (Intel Xeon).", "r²SCAN+rVV10 single point with independent-particle optics (10 atoms, 60 k-points, 30-point k-mesh for the optics, 109 bands, k·p interpolation between the k-points): 66 s on 4 vCPUs (Intel Xeon).", "r²SCAN+rVV10 single point with independent-particle optics (10 atoms, 60 k-points, 1 k-point for the optics, 20 empty bands): 41 s on 4 vCPUs (Intel Xeon).", "Together these used 13 vCPU-minutes."]}}